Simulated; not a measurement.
{"formula": "Be2PN3", "space_group": "Cmc2_1", "property": "doping limits", "method": {"name": "r²SCAN supercells of the charged native defects, at one k-point, corrected for their size, and set against HSE06's band edges", "program": "VASP 6.6.1, with our DFT code for the band edges and the permittivity, and pydefect 0.10.1 for the correction", "known_error": "Where two crystals' limits differed by 0.75 eV or more, the one with the lower value had reached the higher measured carrier density in 26 of 26 p-type pairs, mostly against three oxides, and 36 of 47 n-type ones, and in wide gaps the limits can be too hopeful by 0.7 eV or more."}, "notes": ["The limits are from vacancies of Be, P and N; interstitial Be, P and N; the antisites N on Be, Be on N, P on Be and Be on P. Net charges are in brackets, with any spin. With its electrons paired, each is taken at its usual charges, or, if it has none, at growing charges of both signs, up to one that is too great for it, and beyond 4 only as far as its ions' full charges lead. Unpaired electrons are tried where one of those states has a level for them. A listed state needn't be the defect's stable one anywhere in the gap, and at a high charge may include carriers that the host traps beside it. The supercell has 96 atoms, and its images lie 9.7 Å apart. There, at one mean-value k-point, away from Γ, VASP relaxed 90 defect structures with PBEsol, and then, with r²SCAN, each defect's best at each charge that it held. A relaxation stops, often at its first step in the second functional, once it is predicted to gain under 4 meV more in the first or 8 meV in the second, and that gain is counted. One that runs out of steps may have up to 50 meV left. The size correction (after Kumagai and Oba) uses a static permittivity of 8.3 to 9.4 by axis.", "A limit is the Fermi level at which the first of these native defects costs nothing, and says nothing of whether a dopant dissolves or is shallow.", "The remaining notes are on the crystal's structure and ground state.", "The gap in r²SCAN is typically 20 to 30% too narrow, by our tests."], "values": {"host_band_gap_eV": 6.33, "p_type_limit_above_valence_band_eV": 0.96, "n_type_limit_below_conduction_band_eV": 1.6, "growth_for_these_limits": "the best for each doping"}, "structure": {"cell": {"a": 8.428, "b": 4.873, "c": 4.564}, "sites": [["Be", "8b", 0.1714, 0.1613, 0], ["P", "4a", 0, 0.3236, 0.484], ["N", "4a", 0, 0.3509, 0.8554], ["N", "8b", 0.16, 0.1733, 0.3794]], "relaxed_in": "r²SCAN", "starting_structure": "a calculated one, made by putting other elements into a structure from the Materials Project or the Crystallography Open Database and relaxing it with the learned potential PET-OMat"}, "ground_state": {"method": "r²SCAN", "program": "our DFT code", "energy_above_hull_meV_per_atom": 0, "magnetic_order": "none"}, "notes_on_the_results": {"notes": ["Aligned by the mean electrostatic potential, HSE06's valence-band top lies 0.71 eV below r²SCAN's, and its conduction-band bottom 0.08 eV above r²SCAN's, whose gap is 5.53 eV with the supercell's settings. The chemical potentials are bounded by the crystal's competing phases, calculated in our DFT code with r²SCAN at 0 K, and by N₂ at 1000 K and 1 bar, with free energies from CODATA and the NIST-JANAF tables. Any lower form of its own formula is ignored.", "p-type limit: 0.96 eV, counted from the valence-band top into the gap. With the Fermi level there, P on Be (3+) costs nothing. This is in the growth that favours p-type doping most, with chemical potentials, counted from the elements at 0 K, of −1.34 eV for Be, −1.24 eV for P and −1.03 eV for N, in equilibrium with N₂ gas at 1000 K and 1 bar and solid Be₃N₂ from the Materials Project.", "In that growth, with the Fermi level at the valence-band top, the formation energies, in the order in which the donors would pin it, are −2.87 eV for P on Be (3+), −1.79 eV for interstitial Be (2+), −1.13 eV for the N vacancy (2+, spin 1/2), −1.68 eV for the N vacancy (3+), −0.80 eV for Be on N (3+), −0.22 eV for the N vacancy (+), −0.55 eV for Be on N (4+, spin 1/2), −0.24 eV for Be on N (5+), 0.62 eV for interstitial P (5+), 0.79 eV for P on Be (2+, spin 1/2), 1.96 eV for interstitial P (4+, spin 1/2), 1.79 eV for Be on N (2+, spin 1/2), 3.70 eV for interstitial N (4+, spin 1/2), 3.82 eV for interstitial N (3+), 4.26 eV for N on Be (3+), 3.68 eV for interstitial N (2+, spin 1/2), 4.41 eV for N on Be (2+, spin 1/2), 2.95 eV for interstitial Be (+, spin 1/2), 3.81 eV for Be on N (+), 5.39 eV for interstitial N (+) and 5.90 eV for N on Be (+). Where a defect costs more at a greater charge, by these energies it never takes that charge with the Fermi level in the gap. For a lower form of interstitial P (5+) there is only a rough estimate from PBEsol, by which it would pin the Fermi level later. P on Be (3+) has 4 N at 1.64 to 1.70 Å, where Be had 4 N at 1.72 to 1.84 Å.", "n-type limit: 1.60 eV, counted from the conduction-band bottom into the gap. With the Fermi level there, the Be vacancy (2−) and Be on P (3−) cost nothing. This is in the growth that favours n-type doping most, with chemical potentials, counted from the elements at 0 K, of −1.74 eV for Be, 0.00 eV for P and −1.18 eV for N, in equilibrium with elemental P.", "In that growth, with the Fermi level at the conduction-band bottom, the formation energies, in the order in which the acceptors would pin it, are −3.21 eV for the Be vacancy (2−), −4.81 eV for Be on P (3−), −1.58 eV for Be on P (2−, spin 1/2), −1.32 eV for the P vacancy (4−, spin 1/2), −1.58 eV for the P vacancy (5−), −0.04 eV for the N vacancy (3−), 0.56 eV for the N vacancy (4−, spin 1/2), 1.88 eV for N on Be (5−), 0.97 eV for the N vacancy (2−, spin 1/2), 2.57 eV for N on Be (4−, spin 1/2), 2.03 eV for N on Be (3−), 2.30 eV for interstitial N (3−), 0.79 eV for the Be vacancy (−, spin 1/2), 2.85 eV for Be on N (3−), 1.18 eV for the N vacancy (−), 3.68 eV for interstitial N (2−, spin 1/2), 3.81 eV for Be on N (2−, spin 1/2), 3.92 eV for N on Be (2−, spin 1/2), 3.58 eV for interstitial N (−), 5.85 eV for Be on N (−) and 6.19 eV for N on Be (−). Where a defect costs more at a greater charge, by these energies it never takes that charge with the Fermi level in the gap. Around the Be vacancy (2−), its 4 nearest N (at first 1.72 to 1.84 Å away) move about 0.15 Å outwards.", "HSE06 often falls short in a gap this wide. DD-RSH-CAM, a hybrid whose exact exchange follows the crystal's screening in r²SCAN, puts the band edges 7.3 eV apart, by our DFT code and without spin–orbit coupling. With its edges in place of HSE06's, the same defects would give a p-type limit of 1.49 eV and an n-type limit of 2.06 eV. In our tests on four oxides and nitrides, published n-type limits lay within about 0.2 eV of DD-RSH-CAM's, and three p-type ones between the two hybrids'."]}, "run_times": {"this_property": ["Our DFT code, r²SCAN single point (12 atoms, 90 k-points): 3 s on 4 vCPUs (AMD EPYC 9R45).", "Our DFT code, HSE06 single point with band energies (12 atoms, 64 k-points, bands at 4 k-points): 15 s on 16 vCPUs (AMD EPYC).", "Our DFT code, r²SCAN single point with band energies (12 atoms, 216 k-points, bands at 4 k-points): 4 s on 4 vCPUs (AMD EPYC 9R45).", "Our DFT code, r²SCAN DFPT Γ-point phonons, permittivity and Born charges with their ground state (12 atoms, 90 k-points, further k-points of its own for the field's response): 14 s on 16 vCPUs (AMD EPYC).", "pydefect, finite-size charge corrections, 132 runs: 2 to 4 s each on 4 vCPUs (Intel Xeon), summing to 4.6 min.", "Our DFT code, r²SCAN DFPT permittivity and Born charges with their ground state (12 atoms, 90 k-points, further k-points of its own for the field's response): 6 s on 16 vCPUs (AMD EPYC).", "Our DFT code, RPA@r²SCAN dielectric matrix at one q-point with its ground state (12 atoms, 6 k-points, 841 empty bands, 150 eV screening cutoff): 24 s on 4 vCPUs (Intel Xeon).", "Our DFT code, DD-RSH-CAM single point (12 atoms, 64 k-points): 21 s on 16 vCPUs (Intel Xeon).", "Our DFT code, DD-RSH-CAM's screened stand-in single point with band energies (12 atoms, 64 k-points, bands at 4 k-points): 24 s on 16 vCPUs (Intel Xeon).", "Its runs, timed or not, include those on the perfect crystal, and any on an element, but not those behind its hull of competing phases."]}}